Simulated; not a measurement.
{"formula": "Ti2MnGa", "space_group": "P4/mmm", "property": "surface energy and work function", "of": {"face": "(1 0 0)", "termination": "half a plane of Ti, with MnGa at 1.53 Å beneath it as cut"}, "method": {"name": "r²SCAN on a slab", "program": "dft", "known_error": "In our r²SCAN tests, work functions were 0.2 eV too low on average and up to 0.7 (37 faces of 16 crystals), and five elements' mean surface energies within 21% of measurement; compounds' are untested."}, "notes": ["The slab has no spin, so any moment that Mn would take up at the face is left out.", "The surface stress is rough: in our test on one face of a metal, it went from 0.8 to 1.9 N/m with the mesh and the thickness.", "The cut leaves half of one plane on each side, and a face that ends in a whole plane can have very different values.", "The slab is bare and stoichiometric. A learned potential (PET-OMat) chose its cut and starting positions, from which r²SCAN relaxed it. A reconstruction may have been missed, and no other thickness was tried."], "structure": {"cell": {"a": 3.064, "c": 6.057}, "sites": [["Ti", "2g", 0, 0, 0.2301], ["Mn", "1c", 0.5, 0.5, 0], ["Ga", "1d", 0.5, 0.5, 0.5]], "relaxed_in": "r²SCAN", "starting_structure": "a calculated one from the Open Quantum Materials Database", "slab": {"atoms": 40, "thickness_A": 15.3, "surface_cell": {"a": 3.06, "b": 12.11, "gamma": 90.0}}}, "values": {"surface_energy_J_per_m2": 2.58, "work_function_eV": 3.55, "tensile_surface_stress_averaged_over_directions_N_per_m": 2.2, "outer_atoms_move_out_from_slab_middle_A": {"Ti": -0.22}}, "ground_state": {"method": "r²SCAN", "program": "dft", "energy_above_hull_meV_per_atom": 18, "magnetic_order": "none"}, "notes_on_the_results": {"notes": ["The cut breaks 21.6 Ti–Ga (2.71 Å), 21.6 Ti–Mn (2.58 Å), 16.2 Ti–Ti (3.06 to 3.27 Å), 5.4 Ga–Ga (3.06 Å) and 5.4 Mn–Mn (3.06 Å) bonds per nm², for the two new faces together.", "Another cut of this face gives 2.62 J/m², as the mean of its two sides.", "The remaining notes are on the crystal's structure and ground state.", "The crystal lies 18 meV per atom above another structure of this formula, one from the Materials Project in space group F-43m."]}, "run_times": {"this_property": ["The learned potential PET-OMat, first guess at the structure, which DFT may not use (4 atoms): 9 s on 4 vCPUs (Intel Xeon).", "The learned potential PET-OMat, screening and relaxations of candidate slabs, 3 runs (at most 112 atoms): from 30 s (1 face) to 2.3 min (14 faces) on 16 vCPUs (AMD EPYC), summing to 3.4 min.", "r²SCAN relaxation in a fixed cell, 5 runs (cell with vacuum): from 13 s (12 atoms, 144 k-points, 4 steps) to 79 s (48 atoms, 36 k-points, 6 steps) on 16 vCPUs (AMD EPYC), summing to 3.9 min.", "r²SCAN single point, 6 runs: from 11 s (4 atoms, 3,564 k-points) to 46 s (8 atoms, 1,728 k-points) on 4 vCPUs (AMD EPYC), summing to 3.0 min.", "r²SCAN single point, 4 runs (cell with vacuum): from 36 s (20 atoms, 162 k-points) to 87 s (48 atoms, 72 k-points) on 16 vCPUs (AMD EPYC), summing to 3.5 min.", "Together these used 3.1 vCPU-hours.", "These runs were for 5 cuts of its faces together."]}}